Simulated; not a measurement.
{"formula": "V2FeRh", "space_group": "P4/mmm", "property": "plasma frequency and Fermi velocity", "method": {"name": "r²SCAN", "program": "The DFT code and BoltzTraP2 26.3.1", "known_error": "In our tests on 28 metals, its plasma frequencies missed the measured ones by 13% in the median and were mostly too high, most of all in the magnets Fe and FeSn, at 1.7 and 2.6 times the measured."}, "notes": ["BoltzTraP2 interpolated the bands from 846 irreducible k-points. The sums over the Fermi surface are at 300 K, without spin–orbit coupling. The plasma frequency is Drude's, unscreened. All electrons are taken to have one mean free path λ, which isn't calculated. Correlations that make electrons heavier are left out.", "These are the figures of the magnetic order that is given, and can change much with that order.", "The remaining notes are on the crystal's structure and ground state.", "r²SCAN puts the magnetic metals Cr, Fe and Co too low in energy beside many of their compounds, so one that has been made can seem unstable, most of all where that element is among its competing phases.", "r²SCAN can give a metal moments that are too large, or that the real one lacks, and can choose the wrong order."], "structure": {"cell": {"a": 2.926, "c": 6.171}, "sites": [["V", "2g", 0, 0, 0.2344], ["Fe", "1c", 0.5, 0.5, 0], ["Rh", "1d", 0.5, 0.5, 0.5]], "relaxed_in": "r²SCAN", "starting_structure": "a calculated one from the Alexandria database"}, "values": {"plasma_frequency_eV": 5.0, "rms_fermi_velocity_1e5_m_per_s": 3.74, "resistivity_times_mean_free_path_1e-16_ohm_m2": 7.8, "lowest_plasma_frequency_eV": 4.93, "highest_plasma_frequency_eV": 5.12, "resistivity_times_mean_free_path_along_best_axis_1e-16_ohm_m2": 7.69, "resistivity_times_mean_free_path_along_worst_axis_1e-16_ohm_m2": 7.86, "spin_polarisation_of_current_percent": 4}, "ground_state": {"method": "r²SCAN", "program": "dft", "energy_above_hull_meV_per_atom": 121, "magnetic_order": "ferrimagnetic"}, "notes_on_the_results": {"notes": ["The plasma frequency is 4.93 eV in the ab plane and 5.12 along c, with a root mean square of 5.00.", "The resistivity times λ is 7.86 × 10⁻¹⁶ Ω m² in the ab plane and 7.69 along c, with a harmonic mean of 7.80.", "The mean plasma frequency is 3.61 eV for the majority spin and 3.46 eV for the minority spin, which add in squares. In these sums the two spins have 0.53 and 0.37 states per eV and atom, with root-mean-square velocities of 3.52 and 4.02 × 10⁵ m/s. With one relaxation time, the current's spin polarisation is 4%, in favour of the majority spin."]}, "run_times": {"this_property": ["r²SCAN single point with band energies, 5 runs (4 atoms, 4,046 k-points, spin-polarised): from 8 s (bands at 354 k-points) to 25 s (bands at 320 k-points) on 16 vCPUs, summing to 79 s.", "BoltzTraP2, band interpolation and Boltzmann transport, 3 runs (4 atoms, 10 bands): from 9 s (354 irreducible k-points) to 15 s (846 irreducible k-points) on 4 vCPUs (AMD EPYC), summing to 34 s.", "Together these used 23 vCPU-minutes."]}}